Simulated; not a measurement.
{"formula": "K4AmO4", "space_group": "C2/m", "property": "electric field gradients and quadrupole couplings", "method": {"name": "r²SCAN", "program": "dft", "known_error": "In our tests on 74 crystals, none a known magnet or with a U, 83 quadrupole couplings lay typically 10% from the measured ones, but small ones can be far off, and in four salts with nearly degenerate d orbitals Fe's Mössbauer splittings were mostly 1.6 to 3 times too large."}, "notes": ["The gradients are for atoms at rest. Vzz is the tensor's principal value of largest size. A coupling is the size of eQVzz/h, for the isotope's tabulated quadrupole moment Q (Stone, IAEA, INDC(NDS)-0833, 2021). A site's number counts its element's sites in the structure's order.", "Spin–orbit coupling is left out, which can move the gradients at and beside Am. In our tests it moved some heavy elements' by next to nothing, and Bi's in Bi₂Se₃ by over half.", "The gradients are those of the magnetic state, whose order, uneven filling of the orbitals or slight distortion can give a site a gradient or an asymmetry that the structure's symmetry forbids. Where it makes a site's atoms differ, the largest is given. An NQR line leaves out the hyperfine field of that order, which would split it.", "The remaining notes are on the crystal's structure and ground state.", "Nearly all the compounds of Am from which the hull is built are copies of like elements' compounds, so a missing competing phase is likelier than usual.", "A partly filled 5f shell has several states in r²SCAN, and a calculation can end in one that is up to 0.1 eV per atom above the lowest, with another gap and another ranking of the magnetic orders. In our tests against measurement, r²SCAN bound trivalent americium too weakly, by about 0.8 eV for each Am atom, and tetravalent by 0.4. So it can make americium divalent where it really isn't.", "r²SCAN puts the filled 5f levels of americium too high and the empty ones too low, so the real gap may be much wider than r²SCAN's, as it was by 1.5 to 2 eV in our tests of three dioxides.", "The ground state's two gaps alone don't show whether spin–orbit coupling has inverted the bands.", "r²SCAN can choose the wrong magnetic order, or give one to a crystal that really has none."], "caution": "Some of these results are doubtful; see the notes after them.", "structure": {"cell": {"a": 12.613, "b": 3.678, "c": 8.837, "beta": 120.7}, "sites": [["K", "4i", 0.2084, 0, 0.8257], ["K", "4i", 0.3767, 0, 0.5955], ["Am", "2a", 0, 0, 0], ["O", "4i", 0.1737, 0, 0.2502], ["O", "4i", 0.4328, 0, 0.0947]], "relaxed_in": "r²SCAN", "starting_structure": "a guess, made by putting other elements into another crystal's structure, with its cell estimated from like compounds, by learned potentials and a fit to DFT's volumes"}, "values": {"sites": {"K1": {"Vzz_1e21_V_per_m2": 4.79, "asymmetry": 0.59, "Vzz_axis": "at 35° to its shortest bond (to O)", "isotope": "39K", "quadrupole_coupling_size_MHz": 6.98, "highest_NQR_line_MHz": 3.68}, "K2": {"Vzz_1e21_V_per_m2": -4.69, "asymmetry": 0.49, "Vzz_axis": "towards a neighbouring O", "isotope": "39K", "quadrupole_coupling_size_MHz": 6.83, "highest_NQR_line_MHz": 3.55}, "Am": {"Vzz_1e21_V_per_m2": null}, "O1": {"Vzz_1e21_V_per_m2": 3.58, "asymmetry": 0.82, "isotope": "17O", "quadrupole_coupling_size_MHz": 2.22, "highest_NQR_line_MHz": 0.604}, "O2": {"Vzz_1e21_V_per_m2": -3.12, "asymmetry": 0.36, "isotope": "17O", "quadrupole_coupling_size_MHz": 1.93, "highest_NQR_line_MHz": 0.565}}}, "ground_state": {"method": "r²SCAN", "program": "dft", "energy_above_hull_meV_per_atom": 30, "magnetic_order": "ferromagnetic", "kind_of_order_is_decided_in_this_method": false}, "notes_on_the_results": {"notes": ["In 10²¹ V/m², Vzz comes out as +51.9 (asymmetry 0.18) at Am. That isn't given as a value, since the f shell may be partly filled, and this calculation can't be relied on for which of its orbitals are filled.", "Where the asymmetry is near 1, Vzz's sign and axis say little.", "The remaining notes are on the crystal's structure and ground state.", "The ground state's moments on americium are the spins alone, without the orbital moments that spin–orbit coupling brings. The real moments on americium, and their order, may be quite different, or they may vanish.", "The magnetic order is undecided, since the lowest states are too close to rank with confidence."]}, "run_times": {"this_property": ["r²SCAN single point with electric field gradients (9 atoms, 288 k-points, spin-polarised): 32 s on 16 vCPUs (Intel Xeon)."]}}